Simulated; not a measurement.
{"formula": "MgCr4S8", "space_group": "R-3m", "property": "relaxed structure and formation energy", "method": {"name": "r²SCAN", "program": "dft", "known_error": "On magnetic metals in our tests, it missed measured formation enthalpies by 0.08 eV per atom and volumes by 2% on average. Its competing phases and elements may have used any of our builds. Put on one zero, their energies agreed within 0.13 meV per atom in nine of ten, but about one magnetic run in fifty ended in another state."}, "notes": ["A learned potential took the relaxation's first steps, and DFT finished it. No distortion of lower symmetry was looked for, except any that an order of spins or orbitals brings, so the crystal may be unstable against one.", "The hull is built from a list of measured and predicted phases of these elements, in the same method. Most of those were relaxed by a learned potential and then loosely by DFT, which in a few left the potential's cell as it was.", "In our tests the cohesive energies of 22 transition metals missed by 0.4 eV per atom on average, and a compound carries its elements' errors in proportion.", "The states at the Fermi level are averaged over about 0.1 eV.", "A label such as Cr1 counts that element's sites, in the structure's order.", "The formation energy is relative to hcp Mg, antiferromagnetic bcc Cr and orthorhombic S₈.", "Without a U, r²SCAN can turn an insulating sulfide or selenide with moments into a metal, as r²SCAN did GaV₄S₈ in our tests, though most such metals had no gap in HSE06 either.", "r²SCAN can give a metal moments that are too large, or that the real one lacks, and can choose the wrong order."], "structure": {"cell": {"a": 6.962, "c": 16.999}, "sites": [["Mg", "3a", 0, 0, 0], ["Cr", "3b", 0, 0, 0.5], ["Cr", "9e", 0.5, 0, 0], ["S", "6c", 0, 0, 0.2574], ["S", "18h", 0.1576, 0.8424, 0.5853]], "relaxed_in": "r²SCAN", "before_relaxation": {"source": "a calculated one from the Materials Project", "space_group": "R-3m", "cell": {"a": 6.958, "c": 17.125}, "sites": [["Mg", "3a", 0, 0, 0], ["Cr", "3b", 0, 0, 0.5], ["Cr", "9e", 0.5, 0, 0], ["S", "6c", 0, 0, 0.2585], ["S", "18h", 0.1568, 0.8432, 0.5855]]}}, "values": {"formation_energy_eV_per_atom": -0.978, "energy_above_hull_meV_per_atom": 96, "cohesive_energy_eV_per_atom": 4.0, "band_gap_eV": 0.0, "states_at_fermi_level_per_eV_per_atom": 0.33, "unenhanced_sommerfeld_coefficient_mJ_per_K2_per_mol_of_atoms": 0.78, "density_g_per_cm3": 3.41, "volume_Å3_per_atom": 18.29, "magnetic_order": "ferromagnetic", "kind_of_order_is_decided_in_this_method": true, "net_moment_μB_per_formula_unit": 10.01, "dimensions_of_bonding": 3, "is_polar": false, "nearest_neighbours_Å": {"Cr–S": 2.39, "Mg–S": 2.53}, "neighbours": {"Mg": "6 S at 2.53 Å [MgS₆ octahedron]", "Cr1": "6 S at 2.39 Å [CrS₆ octahedron]", "Cr2": "6 S (2 at 2.39 and 4 at 2.40 Å) [CrS₆ octahedron, angles 87 to 93°]", "S1": "3 Cr at 2.39 Å", "S2": "3 Cr (1 at 2.39 and 2 at 2.40 Å) and 1 Mg at 2.53 Å"}, "shortest_distances_of_other_pairs_Å": {"Cr–Cr": 3.47, "Mg–Cr": 3.48}, "lowest_mixture_of_other_formulas": [{"formula": "MgCr2S4", "space_group": "Fd-3m", "share_of_atoms": 0.538, "formation_energy_eV_per_atom": -1.248, "structure_is_from": "the Materials Project"}, {"formula": "Cr2S3", "space_group": "R-3", "share_of_atoms": 0.385, "formation_energy_eV_per_atom": -1.044, "structure_is_from": "the Materials Project"}, {"formula": "S", "share_of_atoms": 0.077}], "energy_above_that_mixture_meV_per_atom": 96}, "notes_on_the_results": {"notes": ["Through its 6 S, Mg shares edges with 6 Cr, and corners with 6 Cr. Through its 6 S, Cr1 shares edges with 6 Cr, and corners with 6 Mg. Through its 6 S, Cr2 shares edges with 2 Mg and 6 Cr.", "Another structure of this formula, one from the Materials Project in space group F-43m, lies 15 meV per atom below the crystal. That structure has a formation energy of −0.992 eV per atom and 18.8 Å³ per atom, and is listed with 13 atoms in its primitive cell. On its own mesh of k-points, that structure's gap is zero in r²SCAN (a full calculation may find another magnetic order, and a gap that differs by about 1 eV)."]}, "run_times": {"relaxation_and_ground_state": ["The learned potential PET-OMat, first guess at the structure, which DFT may not use (13 atoms): 9 s on 4 vCPUs (AMD EPYC).", "r²SCAN single point, 3 runs: from 10 s (13 atoms, 50 k-points, spin-polarised) to 24 s (26 atoms, 25 k-points, spin-polarised) on 4 vCPUs, summing to 48 s.", "r²SCAN single point, 11 runs (spin-polarised): from 7 s (13 atoms, 6×6×6 k-mesh, light settings) to 35 s (26 atoms, 196 k-points) on 16 vCPUs (AMD EPYC), summing to 3.1 min.", "r²SCAN relaxation, 3 runs (spin-polarised): from 14 s (13 atoms, 6×6×6 k-mesh, 6 steps) to 53 s (26 atoms, 108 k-points, 11 steps) on 16 vCPUs (AMD EPYC), summing to 1.9 min.", "r²SCAN single point with band energies, 2 runs (13 atoms, 7×7×7 k-mesh, spin-polarised): 12 s (bands at 3 k-points) and 18 s (bands at 111 k-points) on 16 vCPUs (AMD EPYC).", "Together these used 91 vCPU-minutes."]}}